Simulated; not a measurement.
{"formula": "NbCoB", "space_group": "P-62m", "property": "magnetocrystalline anisotropy and orbital moments", "method": {"name": "r²SCAN with spin–orbit coupling, in the projected form, by second variation, summed by tetrahedra, without the spins' canting", "program": "dft", "known_error": "On 20 ferromagnetic metals in our tests, given their measured structures and orders, it had the measured easy direction for 16 and the anisotropy constant within a factor of two for 10, but another order can reverse its sign. r²SCAN has no unique form for spins that can tilt. On 60 random magnets with small cells, in the DFT code but with smearing, older PAW data and coarser k-meshes, the spin–orbit part in its multicollinear form, which we trust less, differed from the projected form's by a median of 21%, and had the other sign for 6."}, "notes": ["The anisotropy is for 0 K, and includes the dipolar energy. We haven't tested the orbital moments against measurements.", "The remaining notes are on the crystal's structure and ground state.", "r²SCAN puts the magnetic metals Cr, Fe and Co too low in energy beside many of their compounds, so one that has been made can seem unstable, most of all where that element is among its competing phases.", "r²SCAN can give a metal moments that are too large, or that the real one lacks, and can choose the wrong order."], "caution": "The crystal's structure or ground state is in some doubt; see the notes after the results.", "structure": {"cell": {"a": 5.972, "c": 3.204}, "sites": [["Nb", "3f", 0.4106, 0, 0], ["Co", "3g", 0.7566, 0, 0.5], ["B", "1a", 0, 0, 0], ["B", "2d", "1/3", "2/3", 0.5]], "relaxed_in": "r²SCAN", "starting_structure": "a guess, made by putting other elements into another crystal's structure, and relaxing or resizing it with learned potentials"}, "values": {"anisotropy_constant_MJ_per_m3": -0.34, "anisotropy_energy_meV_per_magnetic_atom": -0.071, "easy_plane_at_right_angles_to": "c", "direction_is_clear_of_the_k_point_error": true, "orbital_moments_μB": {"spins along c": {"Co": 0.04}, "spins along a": {"Co": 0.048}}}, "ground_state": {"method": "r²SCAN", "program": "dft", "energy_above_hull_meV_per_atom": 9, "magnetic_order": "antiferromagnetic"}, "notes_on_the_results": {"notes": ["In the calculated order, spins are parallel out to 2.52 Å, and opposed in all of the Co–Co pairs at 3.20 Å and in none at 4.00 Å. The real crystal's pattern can be another.", "Spin–orbit coupling is added to the collinear state by second variation. In r²SCAN the spin moments within atomic spheres are Co ±1.22 μB.", "The spins lie in the plane at right angles to c. Along c they cost 0.071 meV per magnetic atom more, so K = −0.343 MJ/m³, to within about 0.005 from the k-points and how they are summed.", "In meV per magnetic atom, the energy along a less that along c is made of −0.052 from spin–orbit coupling in second variation with smearing, −0.001 from removing the smearing and −0.018 from the dipolar fields between the atoms (without a sample's shape). Half the change in each element's spin–orbit energy is Nb −0.037, Co −0.014, B +0.000. That splits what two elements cause together equally between them, and would add up to the first part if second order were exact.", "Orbital moments are means over a site's atoms, projected on orthogonalised (Löwdin) atomic orbitals, in second variation, and positive where parallel to the atom's spin.", "The dipolar part is summed over the spin density of the run without spin–orbit coupling. It leaves out each atom's field on itself, taking an atom to be all the points that lie nearest to it.", "In its projected form, r²SCAN sees the spin density only along the direction that is being tested, so a tilt of the spins away from that direction has no exchange field. Symmetry lets the spins cant when they lie along some of these directions. The projected form leaves out the energy of that canting, which can exceed the whole anisotropy, and reverse its sign.", "The finest k-mesh has 2,352 points. The directions' energies are summed on it by tetrahedra, which have no smearing but converge more slowly with the k-mesh. The density, the spin and orbital moments and the elements' shares have a Gaussian smearing of 0.1 eV. The PAW data and the cutoff, of 561 eV, are the defaults of the DFT code.", "The remaining notes are on the crystal's structure and ground state.", "Against the structure on which the magnetic orders were first compared, the lowest one's relaxation strains the crystal by up to 1.8%."]}, "run_times": {"this_property": ["r²SCAN single point (18 atoms, 294 k-points, spin-polarised): 62 s on 4 vCPUs (Intel Xeon).", "NumPy and SciPy, dipolar sum over the spin density: 15 s on 4 vCPUs (Intel Xeon).", "r²SCAN single point with force-theorem magnetic anisotropy, continued from the converged state (18 atoms, 294 k-points, 2,352-point k-mesh for the non-self-consistent bands, spin-polarised): 9.8 min on 4 vCPUs (Intel Xeon).", "Together these used 44 vCPU-minutes."]}}